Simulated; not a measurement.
{"series": "Guests put into the same voids of amorphous Hf₄₁Si₁₁N₄₈, in which only the guest changes", "guest": "Ga", "host": "amorphous Hf₄₁Si₁₁N₄₈", "what": "One extra Ga atom, put in turn into each cell's roomiest void and the roomiest that lies 4.5 Å or more from that, and the lowest way that was found out of the place in which it comes to rest. That can be the site of a host atom, which it has pushed away. These are single hops, often uphill or with neighbours moving too, and not a path across the film.", "method": "Plane-wave PAW DFT in our DFT code, in neutral cells at the host's own lattice, with a Gaussian smearing of 0.1 eV and no vibrational terms. r²SCAN relaxed the atoms to about 0.025 eV/Å, and ran climbing-image elastic bands to 0.06, at the one k-point (¼, ¼, ¼) and without the program's default test that a top has only one unstable direction. Its energies are single points with a search for lower electronic states, on a shifted 2×2×2 mesh, with a smooth cutoff centred on 510 eV, and are extrapolated to no smearing. PBEsol and RPBE have the same structures, scaled to the host's volume in that functional, with no relaxation or search of their own, so a very low barrier can come out negative. They start from r²SCAN's state, or for a foreign guest from V to Ni afresh, with a moment on it.", "search": "The learned potential PET-MAD-S 1.6 let the guest fall, up to six times, to any lower state that it found within 2 Å or behind a barrier under 0.3 eV. It then pulled it in up to 16 directions until it rested in a well 2 Å or more away, and relaxed up to six of those paths. r²SCAN ran up to four of the lowest. From r²SCAN's start, another learned potential then made bands to up to 32 points around the guest, and r²SCAN ran up to three of the lowest. Where r²SCAN met a lower start, both searches proposed again from there, for up to six rounds in all. r²SCAN's lowest band from the last start that moves the guest 1.8 Å or more is given, with any that ends in a well preferred.", "definitions": "The solution energy is the cell's with the guest, less the host's and that of an atom of the guest's element. Where the host relaxed to a lower state once the guest was taken out, that state is the reference (host_settled_by_eV). The barrier is the path's top over its start, and the top over the element is the sum of those two. Any settling of the glass along the path counts in its top and end. An element's reference is its crystal, relaxed in each functional: orthorhombic (α) Ga. A rate is (kT/h) exp(−barrier/kT), with that prefactor assumed, for a guest that is already at the start. It ignores the hop back, and so is no rate of diffusion. Neighbours lie within 0.45 Å of the sum of the two covalent radii. Charges and volumes are Bader's, and are null where the program warned of unstable basins at or beside the guest, and for Be, whose charges proved erratic. Moments are Hirshfeld's, and in a host that is otherwise no magnet a small one on the cell alone may be an artefact. atoms_near lists those within 3.6 Å of the guest, by their x, y and z from it in Å. band is at the one k-point, and gives each image's distance of the guest from its start in Å, and its energy in eV. Of the other bands, an unfinished one was usually stopped as too high, so its top is no saddle, and one to no well ends under 0.05 eV below its top. band's_warnings are the program's own codes. estimated_change_at_a_relaxed_volume_eV comes from the pressures and the bulk modulus, and isn't included in any value.", "lab_check": "This missed its check. It rests on three loose measurements of Cu's activation energy, with a mark of 25% on average. The last probably includes the energy of solution, and our mean top over the element is 58% under it. We found no value that we could use for amorphous Ta–N, Ta–Si–N, Ti–Si–N, W–N or a carbide. In 32 scored cases in metallic glasses the same barrier was on average 53% off, and too low in all. So these single hops' barriers and rates shouldn't be taken for those of long-range diffusion. No solution energy was checked.", "known_errors": "Sites differ, so in nitrides and carbides a case's mean solution energy has a standard error of about 0.24 eV (34% of its typical size), and its mean barrier one of 0.23 eV (18%). In other hosts those are 0.16 eV (26%) and 0.18 eV (16%). A missed path leaves a barrier too high, and a missed site leaves a solution energy too high and usually its barrier too low. A settling of the glass that no run exposed counts as binding, and leaves a solution energy too low. The later rounds of the search lowered the first round's top by over 0.1 eV in 161 of 791 voids. In 5% of hops the motion across the top is chiefly the host's, so the barrier of the guest's own step may differ. In 15 cases, a search twice as hard from another seed moved 90 solution energies by a mean of 0.24 eV (31% of their mean size): 22 down and 14 up by over 0.1 eV, and at worst by 2.0. It moved 88 barriers by a mean of 0.29 eV (22% of their mean size): 22 down and 24 up by over 0.1 eV, and at worst by 2.5. It moved those 15 cases' mean barriers by a mean of 0.16 eV (12% of their mean size). Going from the one k-point to the mesh moved 1309 barriers of voids and vacancies by a mean of 0.05 eV (5% of their mean size), and a 3×3×3 mesh then moved 16 voids' barriers by a mean of 0.02 eV (1% of their mean size). VASP's r²SCAN, on the same structures, differed from 23 barriers by a mean of 0.005 eV (0.5% of their mean size). The test of a top's order left 13 voids' barriers unchanged, 12 of them in metallic glasses. Three more, in trial cells of nitrides, gave no comparison, as the repeat found a lower start. No larger cell was tried.", "the_host": {"cells": "3 periodic cells with no surface, chosen from four or five for a low energy and no strong Bragg peak, though so small a cell can be partly ordered or demixed. Learned potentials quenched them from the melt (NEP89, under 1 GPa, at about 600 K/ps; PET-MAD-S 1.6 at about 300 K/ps), with springs to keep hot anions from pairing. The learned PET-MAD-S 1.6 annealed each briefly and kept whichever of 430 or more local disturbances, swaps of unlike atoms among them, lowered it, and r²SCAN relaxed it to about zero stress. Such a glass can still settle further, and a deposited film can be more porous, less pure or crystalline.", "atoms_in_a_cell": {"Hf": 46, "N": 54, "Si": 12}, "in_r²SCAN_without_spin": {"density_g_cm3": 9.89, "one_cell's_rough_bulk_modulus_GPa": 170, "states_at_the_Fermi_level_per_eV_and_atom": 0.15, "mean_Bader_charges_e": {"Hf": 2.19, "N": -1.85, "Si": -0.09}}}, "over_the_voids": {"solution_energy_eV": {"count": 6, "mean": {"RPBE": 1.1}, "r²SCAN's_range": [1.59], "r²SCAN's_standard_error": 0.17, "methods'_agreement_beyond_0.05_eV": {"on_each_member's_sign": {"agree": 6, "disagree": 0}, "on_each_pair's_order": {"agree": 14, "disagree": 0, "too_close_to_tell": 1}}}, "barrier_eV": {"count": 6, "mean": {"r²SCAN": 1.07, "PBEsol": 1.02, "RPBE": 0.92}, "r²SCAN's_range": [0.57], "r²SCAN's_standard_error": 0.26, "methods'_agreement_beyond_0.05_eV": {"on_each_member's_sign": {"agree": 6, "disagree": 0}, "on_each_pair's_order": {"agree": 13, "disagree": 0, "too_close_to_tell": 2}}}, "top_over_the_element_eV": {"count": 6, "mean": {"r²SCAN": 2.03, "PBEsol": 1.69, "RPBE": 2.02}, "r²SCAN's_range": [1.45], "r²SCAN's_standard_error": 0.19, "methods'_agreement_beyond_0.05_eV": {"on_each_member's_sign": {"agree": 6, "disagree": 0}, "on_each_pair's_order": {"agree": 9, "disagree": 0, "too_close_to_tell": 6}}}}, "voids": [{"cell": 1, "barrier_eV": {"PBEsol": 0.88, "RPBE": 0.71}, "end_over_start_eV": {"PBEsol": -0.23, "RPBE": -0.34}, "log10_of_the_hop's_rate_per_s": {"100 °C": {"r²SCAN": 0.7, "PBEsol": 1.0, "RPBE": 3.3, "spread": 2.6}, "400 °C": {"r²SCAN": 6.4, "PBEsol": 6.6, "RPBE": 7.8, "spread": 1.4}}, "in_r²SCAN": {"start's_distance_from_the_void_Å": 0.8, "at_the_start": {"neighbours": {"Hf": {"count": 4, "shortest_Å": 2.69, "mean_Å": 2.9}, "N": {"count": 1, "shortest_Å": 1.98, "mean_Å": 1.98}, "Si": {"count": 2, "shortest_Å": 2.69, "mean_Å": 2.71}}, "charge_e": 0.04, "volume_Å³": 18.5, "moment_μB": 0.0}, "host_atoms_displaced_over_1_Å_at_the_start": {"Si": 1}, "rise_in_the_cell's_pressure_on_insertion_GPa": 0.39, "estimated_change_at_a_relaxed_volume_eV": {"solution_energy": -0.01, "barrier": -0.05}, "at_the_top": {"neighbours": {"Hf": {"count": 4, "shortest_Å": 2.66, "mean_Å": 2.91}, "N": {"count": 1, "shortest_Å": 1.97, "mean_Å": 1.97}, "Si": {"count": 2, "shortest_Å": 2.4, "mean_Å": 2.4}}, "charge_e": 0.01, "volume_Å³": 17.4, "moment_μB": 0.0, "atoms_near": "N -0.35 1.90 0.36; Si 0.33 -1.24 2.03; Si -1.84 -1.37 0.73; Hf -0.43 -1.82 -1.89; Hf 0.27 2.29 -1.67; N -0.09 0.34 -2.83; Hf 1.64 1.99 1.24; Hf -1.41 2.01 2.15; N 2.15 2.47 -0.69; Si -1.84 0.41 -2.79; N 1.58 -2.82 -1.57"}, "moving_most_across_the_top": "the guest", "at_the_end": {"neighbours": {"Hf": {"count": 5, "shortest_Å": 2.68, "mean_Å": 2.96}, "Si": {"count": 3, "shortest_Å": 2.34, "mean_Å": 2.45}}, "charge_e": -0.55, "volume_Å³": 17.9, "moment_μB": 0.0}, "jump_Å": 4.46, "neighbours_left_behind": 6, "other_atoms_that_moved_over_1_Å": [], "band": [[0.0, 0.0], [0.6, 0.26], [1.5, 0.74], [2.5, 0.93], [3.3, 0.78], [4.1, 0.04], [4.4, -0.16], [4.0, 0.34], [3.8, 0.19], [4.2, 0.15], [4.5, -0.28]], "other_bands'_tops_eV": ["0.93", "0.93", "1.47 (unfinished)"], "moved_with_spin": false, "rise_in_the_cell's_pressure_from_start_to_top_GPa": 0.91}}, {"cell": 1, "solution_energy_eV": {"r²SCAN": 1.59, "PBEsol": 1.19, "RPBE": 1.62}, "barrier_eV": {"r²SCAN": 0.57, "PBEsol": 0.5, "RPBE": 0.48}, "top_over_the_element_eV": {"r²SCAN": 2.15, "PBEsol": 1.69, "RPBE": 2.11}, "end_over_start_eV": {"r²SCAN": -0.48, "PBEsol": -0.43, "RPBE": -0.57}, "log10_of_the_hop's_rate_per_s": {"100 °C": {"r²SCAN": 5.2, "PBEsol": 6.1, "RPBE": 6.4, "spread": 1.2}, "400 °C": {"r²SCAN": 8.9, "PBEsol": 9.4, "RPBE": 9.5, "spread": 0.6}}, "in_r²SCAN": {"start's_distance_from_the_void_Å": 0.5, "at_the_start": {"neighbours": {"Hf": {"count": 7, "shortest_Å": 2.7, "mean_Å": 2.96}, "N": {"count": 2, "shortest_Å": 1.96, "mean_Å": 2.03}, "Si": {"count": 1, "shortest_Å": 2.62, "mean_Å": 2.62}}, "charge_e": 0.46, "volume_Å³": 13.7, "moment_μB": 0.0, "cell's_moment_μB": 0.3}, "host_atoms_displaced_over_1_Å_at_the_start": {}, "rise_in_the_cell's_pressure_on_insertion_GPa": 1.08, "estimated_change_at_a_relaxed_volume_eV": {"solution_energy": -0.04, "barrier": -0.01}, "at_the_top": {"neighbours": {"Hf": {"count": 6, "shortest_Å": 2.75, "mean_Å": 3.03}, "N": {"count": 2, "shortest_Å": 1.92, "mean_Å": 2.0}, "Si": {"count": 1, "shortest_Å": 2.52, "mean_Å": 2.52}}, "charge_e": 0.7, "volume_Å³": 13.7, "moment_μB": 0.0, "atoms_near": "N -0.21 -1.90 -0.18; N -1.79 0.60 -0.88; Si 1.89 1.56 -0.58; Hf -0.71 2.40 -1.13; N -1.85 -0.57 2.00; Hf -2.15 -1.42 -1.13; Hf 1.96 -2.07 0.51; N -1.16 2.52 1.02; N 1.42 0.67 2.62; Hf 0.81 2.48 1.70; Hf -2.87 1.20 1.07; Si 1.51 -0.19 -2.95; Hf -0.97 -2.70 1.71"}, "moving_most_across_the_top": "the guest", "at_the_end": {"neighbours": {"Hf": {"count": 4, "shortest_Å": 2.8, "mean_Å": 2.98}, "Si": {"count": 3, "shortest_Å": 2.45, "mean_Å": 2.58}}, "charge_e": -0.17, "volume_Å³": 18.9, "moment_μB": 0.0}, "jump_Å": 2.37, "neighbours_left_behind": 6, "other_atoms_that_moved_over_1_Å": ["Si 2.2"], "band": [[0.0, 0.0], [0.3, 0.04], [0.6, 0.29], [1.2, 0.55], [1.9, 0.13], [2.1, -0.11], [2.1, -0.47], [2.4, -0.54]], "other_bands'_tops_eV": ["0.55", "0.55", "0.56", "1.21 (unfinished)"], "moved_with_spin": false, "rise_in_the_cell's_pressure_from_start_to_top_GPa": 0.13}}, {"cell": 2, "solution_energy_eV": {"PBEsol": 0.26, "RPBE": 0.72}, "end_over_start_eV": {"PBEsol": 0.83, "RPBE": 0.74}, "log10_of_the_hop's_rate_per_s": {"100 °C": {"r²SCAN": -5.9, "PBEsol": -6.9, "RPBE": -3.5, "spread": 3.4}, "400 °C": {"r²SCAN": 2.7, "PBEsol": 2.2, "RPBE": 4.1, "spread": 1.9}}, "in_r²SCAN": {"start's_distance_from_the_void_Å": 0.5, "at_the_start": {"neighbours": {"Hf": {"count": 7, "shortest_Å": 2.66, "mean_Å": 3.05}, "N": {"count": 2, "shortest_Å": 2.05, "mean_Å": 2.13}}, "charge_e": -0.15, "volume_Å³": 20.3, "moment_μB": 0.0}, "host_atoms_displaced_over_1_Å_at_the_start": {}, "rise_in_the_cell's_pressure_on_insertion_GPa": 0.26, "estimated_change_at_a_relaxed_volume_eV": {"solution_energy": 0.0, "barrier": -0.07}, "at_the_top": {"neighbours": {"Hf": {"count": 5, "shortest_Å": 2.56, "mean_Å": 2.76}, "N": {"count": 1, "shortest_Å": 1.99, "mean_Å": 1.99}}, "charge_e": -0.29, "volume_Å³": 22.4, "moment_μB": 0.2, "cell's_moment_μB": 0.6, "atoms_near": "N -1.34 -1.36 0.57; Hf -1.81 -1.02 -1.49; Hf 1.06 1.22 2.09; Hf 1.90 1.59 -1.08; N 1.55 -0.86 2.33; Hf 0.75 -2.55 1.25; Hf -2.18 -0.14 2.00; N 1.04 2.84 0.38; N -1.01 1.89 2.25; N 3.07 0.56 0.41; N -0.61 -0.06 -3.27; N 2.61 -2.26 0.26"}, "moving_most_across_the_top": "the guest", "at_the_end": {"neighbours": {"Hf": {"count": 6, "shortest_Å": 2.69, "mean_Å": 2.86}, "N": {"count": 2, "shortest_Å": 2.07, "mean_Å": 2.17}}, "charge_e": -0.25, "volume_Å³": 20.7, "moment_μB": 0.0, "cell's_moment_μB": 0.4}, "jump_Å": 3.7, "neighbours_left_behind": 7, "other_atoms_that_moved_over_1_Å": [], "band": [[0.0, 0.0], [0.4, 0.24], [1.4, 0.9], [1.8, 0.85], [2.0, 1.07], [2.4, 1.24], [2.5, 1.43], [2.9, 1.31], [3.3, 1.06], [3.6, 0.86], [3.7, 0.8]], "other_bands'_tops_eV": ["1.43", "1.59", "1.59", "2.80 (unfinished)"], "moved_with_spin": false, "rise_in_the_cell's_pressure_from_start_to_top_GPa": 1.32}}, {"cell": 2, "solution_energy_eV": {"r²SCAN": 1.26, "PBEsol": 1.09, "RPBE": 1.46}, "barrier_eV": {"r²SCAN": 0.64, "PBEsol": 0.63, "RPBE": 0.46}, "top_over_the_element_eV": {"r²SCAN": 1.9, "PBEsol": 1.72}, "end_over_start_eV": {"r²SCAN": -0.77, "PBEsol": -0.83, "RPBE": -0.74}, "log10_of_the_hop's_rate_per_s": {"100 °C": {"r²SCAN": 4.3, "PBEsol": 4.3, "RPBE": 6.6, "spread": 2.3}, "400 °C": {"r²SCAN": 8.4, "PBEsol": 8.4, "RPBE": 9.7, "spread": 1.3}}, "in_r²SCAN": {"start's_distance_from_the_void_Å": 1.5, "at_the_start": {"neighbours": {"Hf": {"count": 6, "shortest_Å": 2.69, "mean_Å": 2.86}, "N": {"count": 2, "shortest_Å": 2.06, "mean_Å": 2.18}}, "charge_e": -0.26, "volume_Å³": 20.7, "moment_μB": 0.0}, "host_atoms_displaced_over_1_Å_at_the_start": {}, "rise_in_the_cell's_pressure_on_insertion_GPa": 0.76, "estimated_change_at_a_relaxed_volume_eV": {"solution_energy": -0.02, "barrier": -0.06}, "at_the_top": {"neighbours": {"Hf": {"count": 5, "shortest_Å": 2.56, "mean_Å": 2.76}, "N": {"count": 1, "shortest_Å": 1.99, "mean_Å": 1.99}}, "charge_e": -0.24, "volume_Å³": 22.1, "moment_μB": 0.1, "cell's_moment_μB": 0.4}, "moving_most_across_the_top": "the guest", "at_the_end": {"neighbours": {"Hf": {"count": 7, "shortest_Å": 2.66, "mean_Å": 3.05}, "N": {"count": 2, "shortest_Å": 2.05, "mean_Å": 2.13}}, "charge_e": -0.15, "volume_Å³": 20.3, "moment_μB": 0.0}, "jump_Å": 3.7, "neighbours_left_behind": 6, "other_atoms_that_moved_over_1_Å": [], "band": [[0.0, 0.0], [0.4, 0.09], [0.8, 0.5], [1.6, 0.64], [2.0, 0.42], [2.4, 0.26], [2.8, 0.08], [2.8, 0.01], [3.3, -0.56], [3.7, -0.8]], "other_bands'_tops_eV": ["0.64", "0.64", "0.80", "1.15", "0.99 (unfinished)"], "moved_with_spin": false, "rise_in_the_cell's_pressure_from_start_to_top_GPa": 0.82}}, {"cell": 3, "solution_energy_eV": {"PBEsol": 0.43}, "barrier_eV": {"r²SCAN": 0.69, "PBEsol": 0.64, "RPBE": 0.58}, "top_over_the_element_eV": {"r²SCAN": 1.45, "PBEsol": 1.07, "RPBE": 1.48}, "end_over_start_eV": {"r²SCAN": 0.45, "PBEsol": 0.53}, "log10_of_the_hop's_rate_per_s": {"100 °C": {"r²SCAN": 3.6, "PBEsol": 4.2, "RPBE": 5.0, "spread": 1.4}, "400 °C": {"r²SCAN": 8.0, "PBEsol": 8.3, "RPBE": 8.8, "spread": 0.8}}, "host_settled_by_eV": {"r²SCAN": 0.12}, "in_r²SCAN": {"start's_distance_from_the_void_Å": 0.2, "at_the_start": {"neighbours": {"Hf": {"count": 6, "shortest_Å": 2.74, "mean_Å": 2.97}, "N": {"count": 2, "shortest_Å": 2.1, "mean_Å": 2.17}, "Si": {"count": 1, "shortest_Å": 2.76, "mean_Å": 2.76}}, "charge_e": 0.08, "volume_Å³": 16.9, "moment_μB": 0.0}, "host_atoms_displaced_over_1_Å_at_the_start": {}, "rise_in_the_cell's_pressure_on_insertion_GPa": 0.44, "estimated_change_at_a_relaxed_volume_eV": {"solution_energy": -0.01, "barrier": -0.02}, "at_the_top": {"neighbours": {"Hf": {"count": 5, "shortest_Å": 2.75, "mean_Å": 2.95}, "N": {"count": 1, "shortest_Å": 1.88, "mean_Å": 1.88}, "Si": {"count": 1, "shortest_Å": 2.5, "mean_Å": 2.5}}, "charge_e": 0.04, "volume_Å³": 19.0, "moment_μB": 0.0}, "moving_most_across_the_top": "the guest", "at_the_end": {"neighbours": {"Hf": {"count": 5, "shortest_Å": 2.84, "mean_Å": 2.92}, "N": {"count": 1, "shortest_Å": 1.98, "mean_Å": 1.98}, "Si": {"count": 1, "shortest_Å": 2.48, "mean_Å": 2.48}}, "charge_e": -0.3, "volume_Å³": 20.6, "moment_μB": 0.0}, "jump_Å": 2.39, "neighbours_left_behind": 4, "other_atoms_that_moved_over_1_Å": ["Si 2.0"], "band": [[0.0, 0.0], [0.1, 0.09], [0.3, 0.22], [0.7, 0.35], [0.8, 0.6], [0.8, 0.33], [1.5, 0.52], [2.1, 0.66], [2.3, 0.59], [2.4, 0.47], [2.4, 0.38]], "other_bands'_tops_eV": ["0.71", "0.72", "1.19 (unfinished)", "1.45 (unfinished)"], "moved_with_spin": false, "rise_in_the_cell's_pressure_from_start_to_top_GPa": 0.46}}, {"cell": 3, "solution_energy_eV": {"PBEsol": 0.27, "RPBE": 0.72}, "barrier_eV": {"PBEsol": 1.99, "RPBE": 2.08}, "top_over_the_element_eV": {"PBEsol": 2.26, "RPBE": 2.8}, "end_over_start_eV": {"PBEsol": 1.89, "RPBE": 1.91}, "log10_of_the_hop's_rate_per_s": {"100 °C": {"r²SCAN": -16.9, "PBEsol": -13.9, "RPBE": -15.2, "spread": 3.0}, "400 °C": {"r²SCAN": -3.4, "PBEsol": -1.7, "RPBE": -2.4, "spread": 1.7}}, "in_r²SCAN": {"start's_distance_from_the_void_Å": 1.7, "at_the_start": {"neighbours": {"Hf": {"count": 6, "shortest_Å": 2.76, "mean_Å": 3.08}, "N": {"count": 1, "shortest_Å": 1.97, "mean_Å": 1.97}, "Si": {"count": 1, "shortest_Å": 2.43, "mean_Å": 2.43}}, "charge_e": -0.19, "volume_Å³": 20.3, "moment_μB": 0.0, "atoms_near": "N 1.02 -1.37 -0.99; Si 1.51 1.69 -0.87; Hf -0.88 2.40 1.05; Hf -0.18 -0.48 2.77; N -0.19 -2.41 1.69; Hf -1.18 1.61 -2.23; Si 2.68 -1.71 -0.57; N -2.63 1.81 -0.48; Hf 0.10 -3.25 -0.26; Hf 1.75 -0.29 -2.77; Hf -2.37 -2.05 1.22; N 2.00 -0.67 2.76; N -1.97 -2.93 -0.64"}, "host_atoms_displaced_over_1_Å_at_the_start": {"Hf": 1, "N": 1, "Si": 2}, "rise_in_the_cell's_pressure_on_insertion_GPa": 1.3, "estimated_change_at_a_relaxed_volume_eV": {"solution_energy": -0.04, "barrier": 0.0}, "at_the_top": {"neighbours": {"Hf": {"count": 5, "shortest_Å": 2.68, "mean_Å": 2.95}, "N": {"count": 2, "shortest_Å": 1.94, "mean_Å": 1.96}}, "charge_e": 0.34, "volume_Å³": 17.5, "moment_μB": 0.0}, "moving_most_across_the_top": "the guest", "at_the_end": {"neighbours": {"Hf": {"count": 3, "shortest_Å": 2.66, "mean_Å": 2.74}, "N": {"count": 2, "shortest_Å": 1.92, "mean_Å": 1.95}, "Si": {"count": 2, "shortest_Å": 2.51, "mean_Å": 2.57}}, "charge_e": 0.4, "volume_Å³": 15.9, "moment_μB": 0.0}, "jump_Å": 2.53, "neighbours_left_behind": 5, "other_atoms_that_moved_over_1_Å": ["Si 1.3"], "band": [[0.0, 0.0], [0.0, 0.91], [0.1, 1.4], [0.7, 1.88], [1.3, 2.25], [1.9, 2.3], [2.2, 2.23], [2.5, 2.14]], "other_bands'_tops_eV": ["2.30", "2.90 (unfinished)", "3.33 (unfinished)", "3.38 (unfinished)"], "moved_with_spin": false, "rise_in_the_cell's_pressure_from_start_to_top_GPa": -0.06}}], "run_times": ["a search for paths on the learned potential PET-MAD-S 1.6 (113 atoms): 1,881 s on 16 vCPUs (Intel Xeon).", "r²SCAN relaxations and elastic bands in our DFT code, for a guest in a void, 15 runs (113 atoms): 30 to 123 s each on one H100.", "searches for saddles and their ends with a learned potential, and not DFT, 7 runs (113 atoms): 33 to 126 s each on one shared H100.", "searches for lower electronic states, and single points in r²SCAN, PBEsol and RPBE, in our DFT code, 10 runs (112 to 113 atoms): 42 to 181 s each on one H100.", "a search for paths on the learned potential PET-MAD-S 1.6, 2 runs (113 atoms): 1,172 to 1,202 s each on 4 vCPUs (Intel Xeon).", "r²SCAN relaxation of an element's crystal in our DFT code (4 atoms): 23 s on 8 vCPUs (AMD EPYC).", "PBEsol relaxation of an element's crystal in our DFT code (4 atoms): 18 s on 8 vCPUs (AMD EPYC).", "RPBE relaxation of an element's crystal in our DFT code (4 atoms): 18 s on 8 vCPUs (AMD EPYC)."]}